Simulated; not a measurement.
{"formula": "ZrPd", "space_group": "Cmcm", "property": "relaxed structure and ground state", "method": {"name": "r²SCANh", "program": "dft", "in_general": "The crystal is relaxed with density functional theory in a plane-wave PAW code, using r²SCANh, a hybrid of r²SCAN with a tenth of exact exchange, with spin. DFT starts from a learned potential's guess (PET-MAD or PET-OMat) where that lies near the starting structure, and from the starting structure too where the guess goes far. A few collinear magnetic orders are tried wherever a moment survives, and the relaxation keeps the starting symmetry unless such an order lowers it. All this is at 0 K, for perfectly ordered crystals, without zero-point energy, spin–orbit coupling, a Hubbard U or long-range dispersion forces. Here r²SCAN relaxes each crystal first and searches its magnetic orders. r²SCANh then relaxes it again on a coarser k-mesh, and its energy is corrected to the usual mesh by the change that r²SCAN shows between the two. That leaves an error of about 2 meV per atom in an insulator, and up to 20 in a metal. Where both functionals give a crystal no moments and a gap of over 0.15 eV, and r²SCAN shows that the coarser mesh displaces its structure, that is corrected in the same way."}, "notes": ["r²SCANh began from r²SCAN's result, and ran on a coarser k-mesh. Its energy is corrected to the usual mesh by the change that r²SCAN shows between the two, which in a metal leaves it uncertain by 5 to 20 meV per atom."], "values": {"volume_Å3_per_atom": 18.91, "density_g_per_cm3": 8.68, "formation_energy_eV_per_atom": -0.729, "band_gap_eV": 0.0, "magnetic_order": "none"}, "structure": {"cell": {"a": 3.334, "b": 10.451, "c": 4.342}, "sites": [["Zr", "4c", 0, 0.1402, 0.25], ["Pd", "4c", 0, 0.411, 0.25]], "relaxed_in": "r²SCANh", "starting_structure": "a calculated one from the Materials Project", "before_relaxation": {"space_group": "Cmcm", "cell": {"a": 3.377, "b": 10.417, "c": 4.333}, "sites": [["Zr", "4c", 0, 0.1408, 0.25], ["Pd", "4c", 0, 0.4108, 0.25]]}}, "notes_on_the_results": {"notes": ["Relaxed ZrPd: space group Cmcm, 4 atoms in the primitive cell, 18.91 Å³ per atom, 8.68 g/cm³", "Neighbours: Zr has 7 Pd (4 at 2.79, 1 at 2.83 and 2 at 2.92 Å) and 8 Zr (2 at 3.33, 4 at 3.57 and 2 at 3.65 Å). Pd has 7 Zr (4 at 2.79, 1 at 2.83 and 2 at 2.92 Å) and 4 Pd (2 at 2.86 and 2 at 3.33 Å).", "Formation energy: −0.729 eV per atom, from ω-Zr (space group P6/mmm; r²SCANh puts this form 13 meV per atom lower than hcp Zr) and fcc Pd (space group Fm-3m, ferromagnetic in the lowest state that our search found in r²SCANh, unlike the real metal).", "Magnetism: no moments. No lower state with moments came from a search in r²SCAN, or from a start with high spins in r²SCANh.", "r²SCAN had relaxed the crystal to 19.02 Å³ per atom.", "Band gap (r²SCANh): none, so it is a metal."]}, "run_times": {"this_calculation": ["r²SCAN single point, 9 runs (4 atoms): from 5 s (432 k-points, light settings) to 33 s (3,000 k-points) on 4 vCPUs, summing to 96 s.", "r²SCAN single point, 2 runs (8 atoms, spin-polarised, light settings): 9 s (240 k-points) and 14 s (216 k-points) on 16 vCPUs (Intel Xeon).", "r²SCAN single point, 2 runs (8 atoms, spin-polarised, light settings): 3 s (216 k-points) and 3 s (240 k-points) on one H100 GPU.", "r²SCAN relaxation (4 atoms, 480 k-points, 6 steps): 3 s on one H100 GPU.", "r²SCAN relaxation (4 atoms, 3,000 k-points, 4 steps): 13 s on 16 vCPUs (Intel Xeon).", "r²SCANh single point, 3 runs (4 atoms, 324 k-points): from 45 s to 2.0 min (spin-polarised) on 16 vCPUs (AMD EPYC), summing to 4.0 min.", "r²SCANh relaxation (4 atoms, 324 k-points, 6 steps): 4.5 min on 16 vCPUs (AMD EPYC).", "Together these used 2.5 vCPU-hours and 9 s of an H100."]}}